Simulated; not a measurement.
{"formula": "GdAgSeS", "space_group": "P2_1", "property": "effective masses", "method": {"name": "r²SCAN without spin–orbit coupling or phonons, as the bare bands' conductivity masses, averaged over each edge's carriers at 300 K", "program": "The DFT code and BoltzTraP2 26.3.1", "known_error": "We have no test on magnets, whose masses depend strongly on the functional."}, "notes": ["A carrier's mass is the harmonic mean over directions.", "The distance to the next band is the least at one k-point, among the states within 0.1 eV of the edge.", "Spin–orbit coupling on its heavy atoms can change the masses markedly.", "The moments are held in their order, which a real crystal may have lost at 300 K. Another order, even of nearly the same energy, can halve or double a heavy mass.", "The remaining notes are on the crystal's structure and ground state.", "The gap in r²SCAN is typically 20 to 30% too narrow, by our tests.", "r²SCAN can choose the wrong magnetic order, or give one to a crystal that really has none."], "structure": {"cell": {"a": 4.237, "b": 6.705, "c": 6.702, "beta": 91.21}, "sites": [["Ag", "2a", 0.0014, 0, 0.2511], ["Gd", "2a", 0.2296, 0.5073, 0.2651], ["Se", "2a", 0.2749, 0.8026, 0.9506], ["S", "2a", 0.2565, 0.2054, 0.5491]], "relaxed_in": "r²SCAN", "starting_structure": "a calculated one from the Open Quantum Materials Database"}, "values": {"electron_mass_mₑ": 0.45, "electron_masses_by_direction_mₑ": {"at 19° from a": 0.38, "across that direction": 0.49}, "electron_density_of_states_mass_mₑ": 0.42, "effective_density_of_conduction_states_at_300_K_per_cm3": 6.8e+18, "distance_to_the_next_conduction_band_of_its_spin_eV": 0.24, "hole_mass_mₑ": 0.65, "hole_masses_by_direction_mₑ": {"along b": 0.55, "at 20° from the normal to the bc plane": 0.64, "at 12° from [10−1]": 0.79}, "hole_density_of_states_mass_mₑ": 0.63, "effective_density_of_valence_states_at_300_K_per_cm3": 1.2e+19, "distance_to_the_next_valence_band_of_its_spin_eV": 0.43}, "ground_state": {"method": "r²SCAN", "program": "dft", "energy_above_hull_meV_per_atom": 17, "magnetic_order": "antiferromagnetic"}, "notes_on_the_results": {"notes": ["The magnetic cell is twice as large as the crystal's primitive cell. That folds the bands, so the next band can be the same one, brought from another wavevector."]}, "run_times": {"this_property": ["r²SCAN single point with band energies, 6 runs (16 atoms, 96 k-points, spin-polarised): from 38 s (bands at 44 k-points) to 3.3 min (bands at 320 k-points) on 16 vCPUs (Intel Xeon), summing to 12 min.", "BoltzTraP2, band interpolation and Boltzmann transport (16 atoms, 14 bands, 408 irreducible k-points): 16 s on 4 vCPUs (Intel Xeon).", "Together these used 3.2 vCPU-hours."]}}